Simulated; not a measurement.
{"formula": "Sr2GaAlSe5", "space_group": "Cmc2_1", "property": "point defect", "of": {"defect": "Si on Ga's site"}, "method": {"name": "DD-RSH-CAM supercell at one k-point, with the atoms held where r²SCAN+rVV10 left them after a search in PBEsol, and corrected for its size", "program": "VASP 6.6.1, with our DFT code for the band gap and the permittivities, and pydefect 0.10.1 for the correction", "known_error": "Seventeen donors' levels were 0.19 eV from measured ones on average, but the six deeper than 0.1 eV were 0.4 off and the worst 1.7."}, "notes": ["Charges from +1 to −1 were calculated, in a supercell of 54 atoms whose images lie 11.0 Å apart. There, at one mean-value k-point, away from Γ, VASP relaxed twelve defect structures with PBEsol, and then, with r²SCAN+rVV10, the best at each charge that the defect held. A relaxation stops, often at its first step in the second functional, once it is predicted to gain under 4 meV more in the first or 8 meV in the second, and that gain is counted. One that runs out of steps may have up to 50 meV left. The size correction (after Kumagai and Oba) uses a static permittivity of 12.5 to 16.3 by axis.", "VASP then ran DD-RSH-CAM on four of the defect's structures and on the perfect cell, with the atoms held. Those are the states that were stable in r²SCAN or might become so, and the hybrid hasn't tested any other charge. The valence-band top is the perfect cell's highest level, moved by r²SCAN's step from its k-point to the true top, and the gap of 2.7 eV is DD-RSH-CAM's by our DFT code. DD-RSH-CAM's share of exact exchange falls from 100% at short range to 16% at long range, which is the inverse of the crystal's electronic permittivity, and is half way between at 0.4 Å.", "Only the nearest neighbours are listed, so longer bonds may be left out.", "The remaining notes are on the crystal's structure and ground state.", "The gap in r²SCAN+rVV10 is typically 20 to 30% too narrow, by our tests."], "values": {"host_band_gap_eV": 2.65, "stable_charges": [1, -1], "transition_levels": [{"charges": "+1/-1", "above_valence_band_eV": 2.47, "below_conduction_band_eV": 0.18}]}, "structure": {"cell": {"a": 3.889, "b": 18.713, "c": 12.404}, "sites": [["Sr", "4a", 0, 0.1156, 0], ["Sr", "4a", 0, 0.1231, 0.3794], ["Ga", "4a", 0, 0.4371, 0.2329], ["Al", "4a", 0, 0.2265, 0.6575], ["Se", "4a", 0, 0.0429, 0.6222], ["Se", "4a", 0, 0.2835, 0.0216], ["Se", "4a", 0, 0.3114, 0.2926], ["Se", "4a", 0, 0.3525, 0.687], ["Se", "4a", 0, 0.4956, 0.4007]], "relaxed_in": "r²SCAN+rVV10", "starting_structure": "a calculated one from the Alexandria database"}, "ground_state": {"method": "r²SCAN+rVV10", "program": "our DFT code", "energy_above_hull_meV_per_atom": 67, "magnetic_order": "none"}, "notes_on_the_results": {"notes": ["As the Fermi level rises through the gap, the defect's charge goes from +1 to −1. (+1/−1) lies 2.47 eV above the valence-band top and 0.18 eV below the conduction-band bottom. It takes more than one electron at once (negative U), and there the charge 0 lies 0.15 eV higher.", "Counting from the valence-band top, the study from r²SCAN+rVV10's energies, in HSE06's gap of 2.3 eV, has (+1/−1) at 2.16 eV. That puts (+1/−1) 0.11 eV below HSE06's conduction-band bottom.", "At a charge of +1, it has 4 Se at 2.24 to 2.31 Å, where Ga had 4 Se at 2.35 to 2.46 Å. At a charge of −1, it has 3 Se at 2.36 to 2.44 Å, where Ga had 4 Se at 2.35 to 2.46 Å (of which 1 Se is now 4.07 Å away), and lies 1.3 Å off the site."]}, "run_times": {"this_property": ["Our DFT code, r²SCAN DFPT permittivity and Born charges with their ground state (18 atoms, 40 k-points, further k-points of its own for the field's response): 92 s on 16 vCPUs (AMD EPYC).", "Our DFT code, RPA@r²SCAN dielectric matrix at one q-point with its ground state (18 atoms, 3 k-points, 1,883 empty bands, 150 eV screening cutoff): 3.1 min on 16 vCPUs (Intel Xeon).", "Our DFT code, DD-RSH-CAM single point (18 atoms, 20 k-points): 4.3 min on 16 vCPUs (Intel Xeon).", "Our DFT code, DD-RSH-CAM's screened stand-in single point with band energies (18 atoms, 20 k-points, bands at 1 k-point): 2.2 min on 16 vCPUs (Intel Xeon).", "Our DFT code, r²SCAN single point, 2 runs (18 atoms): 13 s (20 k-points) and 39 s (80 k-points) on 4 vCPUs (AMD EPYC).", "Our DFT code, r²SCAN single point with band energies (18 atoms, 20 k-points, bands at 48 k-points): 17 s on 16 vCPUs (AMD EPYC).", "Our DFT code, r²SCAN single point with band energies, 2 runs (18 atoms): 20 s (20 k-points, bands at 8 k-points) and 31 s (81 k-points, bands at 4 k-points) on 4 vCPUs (AMD EPYC).", "Our DFT code, HSE06 single point with band energies (18 atoms, 20 k-points, bands at 1 k-point): 3.3 min on 16 vCPUs (AMD EPYC).", "Our DFT code, r²SCAN DFPT Γ-point phonons, permittivity and Born charges with their ground state (18 atoms, 40 k-points, further k-points of its own for the field's response): 2.8 min on 16 vCPUs (AMD EPYC).", "pydefect, finite-size charge corrections, 20 runs: 2 to 4 s each on 4 vCPUs, summing to 56 s.", "Its runs, timed or not, include those on the perfect crystal, and the semilocal search for the defect's structures."]}}